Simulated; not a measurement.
{"formula": "Bi4MnSe7", "space_group": "Cm", "property": "relaxed structure and formation energy", "method": {"name": "r²SCAN+rVV10", "program": "dft"}, "notes": ["A learned potential took the relaxation's first steps, and DFT finished it. No distortion of lower symmetry was looked for, except any that an order of spins or orbitals brings, so the crystal may be unstable against one.", "The values with spin–orbit coupling rest on a further run, with no atom moved and the spins started along c. All the others leave it out. In our tests on four compounds of Pb, formation energies lay 0.12 eV per atom below measured enthalpies on average without the coupling, and 0.03 below with it.", "The hull is built from a list of measured and predicted phases of these elements, in the same method. Most of those were relaxed by a learned potential and then loosely by DFT, which in a few left the potential's cell as it was.", "In our tests the cohesive energies of 22 transition metals missed by 0.4 eV per atom on average, and a compound carries its elements' errors in proportion.", "Without spin–orbit coupling, which lowers free atoms of Tl, Pb, Bi and Po, the cohesive energy is too high.", "A label such as Bi1 counts that element's sites, in the structure's order.", "A non-collinear magnetic order, of which none was calculated, may be lower.", "Its gap is called direct or indirect in the zone of the magnetic cell, which is twice as large as the crystal's primitive cell and folds its bands.", "Its band edges weren't searched for again with spin–orbit coupling, so its gap with that may be too wide. Its two gaps alone don't show whether spin–orbit coupling has inverted the bands.", "Without spin–orbit coupling, the gap in r²SCAN+rVV10 of a compound of Pb, Bi or Po can be far wider than the real one, as it is in PbTe and Bi₂Te₃.", "With spin–orbit coupling a gap in r²SCAN+rVV10 is usually too narrow, unless the bands are inverted, so it needn't be nearer the real one than the gap without.", "r²SCAN+rVV10 can choose the wrong magnetic order, or give one to a crystal that really has none."], "structure": {"cell": {"a": 13.452, "b": 4.096, "c": 12.434, "beta": 105.13}, "sites": [["Bi", "2a", 0, 0, 0], ["Bi", "2a", 0.1441, 0, 0.4313], ["Bi", "2a", 0.309, 0, 0.1499], ["Bi", "2a", 0.6507, 0, 0.7406], ["Mn", "2a", 0.8886, 0, 0.5664], ["Se", "2a", 0.0147, 0, 0.7658], ["Se", "2a", 0.281, 0, 0.6393], ["Se", "2a", 0.3438, 0, 0.9397], ["Se", "2a", 0.5187, 0, 0.5261], ["Se", "2a", 0.662, 0, 0.0285], ["Se", "2a", 0.7653, 0, 0.3679], ["Se", "2a", 0.9653, 0, 0.2151]], "relaxed_in": "r²SCAN+rVV10", "before_relaxation": {"source": "a calculated one from the Alexandria database", "space_group": "Cm", "cell": {"a": 13.625, "b": 4.145, "c": 12.636, "beta": 104.69}, "sites": [["Bi", "2a", 0, 0, 0], ["Bi", "2a", 0.1376, 0, 0.4332], ["Bi", "2a", 0.3072, 0, 0.145], ["Bi", "2a", 0.6412, 0, 0.7377], ["Mn", "2a", 0.8803, 0, 0.5671], ["Se", "2a", 0.0056, 0, 0.7634], ["Se", "2a", 0.2734, 0, 0.6387], ["Se", "2a", 0.3456, 0, 0.9396], ["Se", "2a", 0.5101, 0, 0.5269], ["Se", "2a", 0.6619, 0, 0.0217], ["Se", "2a", 0.7601, 0, 0.3727], ["Se", "2a", 0.9608, 0, 0.2134]]}}, "values": {"formation_energy_eV_per_atom": -0.5, "energy_above_hull_meV_per_atom": 21, "cohesive_energy_eV_per_atom": 3.21, "band_gap_eV": 0.95, "gap_is_direct": false, "least_direct_gap_eV": 1.04, "density_g_per_cm3": 7.25, "volume_Å3_per_atom": 27.56, "magnetic_order": "antiferromagnetic", "kind_of_order_is_decided_in_this_method": true, "net_moment_μB_per_formula_unit": 0.0, "formation_energy_with_spin_orbit_eV_per_atom": -0.413, "band_gap_with_spin_orbit_eV": 0.28, "dimensions_of_bonding": 3, "is_polar": true, "nearest_neighbours_Å": {"Mn–Se": 2.59, "Bi–Se": 2.76}, "neighbours": {"Bi1": "6 Se at 2.83 to 2.97 Å [BiSe₆ octahedron, angles 83 to 101°]", "Bi2": "6 Se at 2.76 to 3.10 Å [BiSe₆ octahedron, uneven bonds, angles 83 to 97°]", "Bi3": "7 Se (5 at 2.77 to 2.97 and 2 at 3.57 Å)", "Bi4": "6 Se (3 at 2.79 to 2.82 and 3 at 3.16 to 3.54 Å) [2 more Se at 3.70 Å]", "Mn": "6 Se at 2.59 to 2.82 Å [MnSe₆ octahedron, angles 84 to 96°]", "Se1": "1 Mn at 2.61 Å and 3 Bi (2 at 2.82 and 1 at 2.97 Å)", "Se2": "3 Bi (1 at 2.76 and 2 at 3.16 Å) and 2 Mn at 2.79 Å", "Se3": "3 Bi (1 at 2.77 and 2 at 2.89 Å)", "Se4": "3 Bi (1 at 2.79 and 2 at 3.08 Å) and 2 Mn at 2.82 Å", "Se5": "5 Bi (2 at 2.94, 2 at 2.97 and 1 at 3.54 Å)", "Se6": "1 Mn at 2.59 Å and 4 Bi (2 at 2.85 and 2 at 3.57 Å)", "Se7": "4 Bi (1 at 2.83, 2 at 2.90 and 1 at 3.10 Å)"}, "shortest_distances_of_other_pairs_Å": {"Bi–Mn": 3.87}, "lowest_mixture_of_other_formulas": [{"formula": "Bi2Se3", "space_group": "R-3m", "share_of_atoms": 0.833, "formation_energy_eV_per_atom": -0.439, "structure_is_from": "the Materials Project"}, {"formula": "MnSe", "space_group": "P6_3/mmc", "share_of_atoms": 0.167, "formation_energy_eV_per_atom": -0.93, "structure_is_from": "the Materials Project"}], "energy_above_that_mixture_meV_per_atom": 21}, "notes_on_the_results": {"notes": ["Through its 6 to 7 Se, each Bi shares faces with 0 to 2 Bi, edges with 4 to 7 Bi and 0 to 3 Mn, and corners with 2 to 8 Bi and 1 to 2 Mn. Through its 6 Se, Mn shares edges with 6 Bi and 2 Mn, and corners with 7 Bi.", "The formation energy is relative to rhombohedral Bi, antiferromagnetic δ-Mn (lower in r²SCAN+rVV10 than its usual form) and trigonal Se.", "Another structure of this formula, one built by analogy with a form of Bi₄MnS₇, in space group C2/m, lies 10 meV per atom below the crystal. That structure has a formation energy of −0.510 eV per atom and 27.3 Å³ per atom, and is listed with 12 atoms in its primitive cell. On its own mesh of k-points, that structure's gap is 0.9 eV in r²SCAN+rVV10 (a full calculation may find another magnetic order, and a gap that differs by about 1 eV)."], "on_the_method": {"known_error": "On compounds with a large volume per atom in our tests, it missed measured formation enthalpies by 0.06 eV per atom and volumes by 1.7% on average. Its competing phases and elements may have used any of our builds. Put on one zero, their energies agreed within 0.13 meV per atom in nine of ten, but about one magnetic run in fifty ended in another state."}}, "run_times": {"relaxation_and_ground_state": ["The learned potential PET-OMat, first guess at the structure, which DFT may not use (12 atoms): 13 s on 4 vCPUs (AMD EPYC).", "r²SCAN+rVV10 single point (12 atoms, 36 k-points, spin-polarised): 22 s on 4 vCPUs (AMD EPYC).", "r²SCAN+rVV10 single point, 13 runs (spin-polarised): from 12 s (12 atoms, 80 k-points, light settings) to 63 s (24 atoms, 72 k-points) on 16 vCPUs (AMD EPYC), summing to 4.9 min.", "r²SCAN+rVV10 relaxation (12 atoms, 80 k-points, spin-polarised, 9 steps): 52 s on 16 vCPUs (AMD EPYC).", "r²SCAN+rVV10 single point with band energies, 4 runs (24 atoms, spin-polarised): from 39 s (24 k-points, bands at 13 k-points) to 3.7 min (72 k-points, bands at 129 k-points) on 16 vCPUs (AMD EPYC), summing to 7.8 min.", "r²SCAN+rVV10+SOC single point with band energies (24 atoms, 24 k-points, bands at 13 k-points): 1.8 min on 16 vCPUs (AMD EPYC).", "Together these used 4.1 vCPU-hours."]}}